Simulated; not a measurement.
{"series": "Al(CH3CH(CH3)O)(C2H5)* → Al(CH3CH(CH3)O)* + C2H5*, on the clean faces of conductors", "what_changes": "the face", "about": "These values are gathered from the members' own records, and the series may have further members that aren't given here. A pair of members is compared in the methods that have both. The methods disagree on it if two put it in opposite orders, each by more than any stated margin, and it's otherwise too close to tell if one is within that margin. Signs are counted likewise. A percentage is null where the mean size is within the margin. Agreement between methods doesn't show that they're right.", "quantities": [{"quantity": "the reaction's energy, in eV", "methods_and_checks": ["Plane-wave PAW DFT. rev-vdW-DF2 made the structures and vibrations, from starts that learned potentials proposed, and r²SCAN+rVV10, optB88-vdW and RPBE are single points on those structures. optB88-vdW is close kin to rev-vdW-DF2, so their agreement shows little, and RPBE has no dispersion, so it binds large fragments too weakly. A star marks what is adsorbed. Each fragment is alone in its cell on a clean face, where a film that grows is crowded and rough. Energies are electronic, with no zero-point energy unless they say so. Against 9 binding energies of H, O and small molecules on Ru, Rh and Ir, derived from measurements, the mean absolute error was 0.33 eV (29% of the mean size) in rev-vdW-DF2, 0.49 (43%) in r²SCAN+rVV10, 0.33 (29%) in optB88-vdW and 0.29 (25%) in RPBE. In rev-vdW-DF2, all of them were too strong. RPBE's error is mostly that of NH₃ and two alkanes, which it binds too weakly or not at all. In rev-vdW-DF2, 7 differences between them of over 0.2 eV (0.61 on average) were 25% off, and 100% had the right sign. So rev-vdW-DF2 missed our pass mark (0.2 eV and 25%, with differences under 50% off and 85% right in sign). Trends between faces are barely tested. No measured case had a halogen, a precursor or a large ligand, or was on Mo or a compound. In all 26 whole reactions that were checked against tabulated enthalpies (of metal halides, carbonyls and RuO₄), all four methods put the way from the gaseous precursor to the film too far uphill, by a mean 1.6 to 1.9 eV a molecule (47% to 57% of the mean size). Their spread doesn't show this error, and how it's shared among the steps is unknown."], "members": [{"member": "Al₃Ti(110)", "rev-vdW-DF2": 0.96, "r²SCAN+rVV10": 1.04, "optB88-vdW": 0.98, "RPBE": 0.7}, {"member": "γ-TiAl(110)", "rev-vdW-DF2": 0.86, "r²SCAN+rVV10": 0.93, "optB88-vdW": 0.88, "RPBE": 0.59}], "agreement": {"margin": 0.05, "all methods but RPBE": {"on_each_member's_sign": {"agree": 2, "disagree": 0}, "on_each_pair's_order": {"agree": 1, "disagree": 0}}, "all methods": {"on_each_member's_sign": {"agree": 2, "disagree": 0}, "on_each_pair's_order": {"agree": 1, "disagree": 0}}, "r²SCAN+rVV10 against rev-vdW-DF2": {"on_each_member's_sign": {"agree": 2, "disagree": 0}, "on_each_pair's_order": {"agree": 1, "disagree": 0}, "mean_difference": 0.075, "mean_absolute_difference_as_percent_of_the_mean_size": 8.2, "mean_absolute_difference_in_changes_between_members_as_percent_of_their_mean_size": 10.0}, "optB88-vdW against rev-vdW-DF2": {"on_each_member's_sign": {"agree": 2, "disagree": 0}, "on_each_pair's_order": {"agree": 1, "disagree": 0}, "mean_difference": 0.02, "mean_absolute_difference_as_percent_of_the_mean_size": 2.2, "mean_absolute_difference_in_changes_between_members_as_percent_of_their_mean_size": 0.0}, "RPBE against rev-vdW-DF2": {"on_each_member's_sign": {"agree": 2, "disagree": 0}, "on_each_pair's_order": {"agree": 1, "disagree": 0}, "mean_difference": -0.265, "mean_absolute_difference_as_percent_of_the_mean_size": 29.1, "mean_absolute_difference_in_changes_between_members_as_percent_of_their_mean_size": 10.0}}}, {"quantity": "the barrier, as the rise from the reactants to the highest of them, the top and the products, in eV", "methods_and_checks": ["Plane-wave PAW DFT. rev-vdW-DF2 made the structures and vibrations, from starts that learned potentials proposed, and r²SCAN+rVV10, optB88-vdW and RPBE are single points on those structures. optB88-vdW is close kin to rev-vdW-DF2, so their agreement shows little, and RPBE has no dispersion, so it binds large fragments too weakly. A star marks what is adsorbed. Each fragment is alone in its cell on a clean face, where a film that grows is crowded and rough. Energies are electronic, with no zero-point energy unless they say so. Against 15 barriers of small molecules on Ru, Rh, Ir and NiAl, derived from measurements (three are those of functionals that match molecular beams, one of them RPBE), the mean absolute error was 0.41 eV (46% of the mean size) in rev-vdW-DF2, 0.50 (55%) in r²SCAN+rVV10, 0.35 (39%) in optB88-vdW and 0.16 (18%) in RPBE. On average rev-vdW-DF2 put the 7 from the gas 0.56 eV (77%) too low, the 5 splittings on the surface 0.29 eV (31%) too low and the 3 recombinations 0.28 eV (22%) too high. In rev-vdW-DF2, 29 differences between them of over 0.2 eV (0.87 on average) were 58% off, and 86% had the right sign. So rev-vdW-DF2 missed our pass mark (0.2 eV and 25%, with differences under 50% off and 85% right in sign). RPBE met it. Trends between faces are barely tested. No measured case had a halogen, a precursor or a large ligand, or was on Mo or a silicide. In all 26 whole reactions that were checked against tabulated enthalpies (of metal halides, carbonyls and RuO₄), all four methods put the way from the gaseous precursor to the film too far uphill, by a mean 1.6 to 1.9 eV a molecule (47% to 57% of the mean size). Their spread doesn't show this error, and how it's shared among the steps is unknown."], "members": [{"member": "Al₃Ti(110)", "rev-vdW-DF2": 0.96, "r²SCAN+rVV10": 1.04, "optB88-vdW": 0.98, "RPBE": 0.75}, {"member": "γ-TiAl(110)", "rev-vdW-DF2": 0.86, "r²SCAN+rVV10": 0.93, "optB88-vdW": 0.89, "RPBE": 0.71}], "agreement": {"margin": 0.05, "all methods but RPBE": {"on_each_member's_sign": {"agree": 2, "disagree": 0}, "on_each_pair's_order": {"agree": 1, "disagree": 0}}, "all methods": {"on_each_member's_sign": {"agree": 2, "disagree": 0}, "on_each_pair's_order": {"agree": 0, "disagree": 0, "too_close_to_tell": 1}}, "r²SCAN+rVV10 against rev-vdW-DF2": {"on_each_member's_sign": {"agree": 2, "disagree": 0}, "on_each_pair's_order": {"agree": 1, "disagree": 0}, "mean_difference": 0.075, "mean_absolute_difference_as_percent_of_the_mean_size": 8.2, "mean_absolute_difference_in_changes_between_members_as_percent_of_their_mean_size": 10.0}, "optB88-vdW against rev-vdW-DF2": {"on_each_member's_sign": {"agree": 2, "disagree": 0}, "on_each_pair's_order": {"agree": 1, "disagree": 0}, "mean_difference": 0.025, "mean_absolute_difference_as_percent_of_the_mean_size": 2.7, "mean_absolute_difference_in_changes_between_members_as_percent_of_their_mean_size": 10.0}, "RPBE against rev-vdW-DF2": {"on_each_member's_sign": {"agree": 2, "disagree": 0}, "on_each_pair's_order": {"agree": 0, "disagree": 0, "too_close_to_tell": 1}, "mean_difference": -0.18, "mean_absolute_difference_as_percent_of_the_mean_size": 19.8, "mean_absolute_difference_in_changes_between_members_as_percent_of_their_mean_size": 60.0}}}]}